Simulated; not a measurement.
{"formula": "Sr3PbNiO6", "space_group": "R-3c", "property": "altermagnetism and spin splitting", "method": {"name": "r²SCAN+U (U = 2.4 eV on Ni)", "program": "dft", "known_error": "Its classing of a given order agreed with a second analysis for all 137 antiferromagnets in our tests, so it is as sure as the calculated order and structure."}, "notes": ["The values leave out spin–orbit coupling.", "The remaining notes are on the crystal's structure and ground state.", "In our tests on oxides of divalent Mn or Ni, the gap in r²SCAN with a U was mostly too narrow, by up to 1.8 eV.", "r²SCAN+U can choose the wrong magnetic order, or give one to a crystal that really has none."], "caution": "Some of these results are doubtful; see the notes after them.", "values": {"is_altermagnet": false, "largest_spin_moment_within_a_sphere_μB": 1.66, "best_other_order_less_best_altermagnet_meV_per_magnetic_atom": -0.3}, "structure": {"cell": {"a": 9.711, "c": 11.369}, "sites": [["Sr", "18e", 0.3723, 0, 0.25], ["Pb", "6a", 0, 0, 0.25], ["Ni", "6b", 0, 0, 0], ["O", "36f", 0.0202, 0.1766, 0.3836]], "relaxed_in": "r²SCAN+U (U = 2.4 eV on Ni)", "starting_structure": "a calculated one from the Materials Project"}, "ground_state": {"method": "r²SCAN+U", "program": "dft", "energy_above_hull_meV_per_atom": 0, "magnetic_order": "antiferromagnetic"}, "notes_on_the_results": {"notes": ["In the calculated order, spins are opposed in all of the Ni–Ni pairs at 5.68 Å and in 1/3 at 5.92 Å. The real crystal's pattern can be another.", "It isn't an altermagnet, since a translation takes one spin's atoms to the other's, which makes the two spins' bands the same at every k-point. Of the orders that were searched, the best altermagnet lies within 0.5 meV per Ni of it, which is too close to rank. That compares the best order of each sort on the structure and k-points of the search's rougher runs, and so leaves out what each gains by relaxing."]}}